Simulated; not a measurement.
{"formula": "LiGeF3", "space_group": "R-3", "property": "effective masses", "method": {"name": "r²SCAN+rVV10 without spin–orbit coupling or phonons, as the bare bands' conductivity masses, averaged over each edge's carriers at 300 K", "program": "The DFT code and BoltzTraP2 26.3.1", "known_error": "In our tests against HSE06 with spin–orbit coupling, r²SCAN's mean masses were 8% off for the electrons of 12 semiconductors and 13% off for the holes of nine, which were mostly too light."}, "notes": ["A carrier's mass is the harmonic mean over directions.", "The distance to the next band is the least at one k-point, among the states within 0.1 eV of the edge.", "Values are capped at 50 mₑ. A heavier mass is only rough, and the interpolation's noise can make it far too light.", "Coordinates of k are in the reciprocal axes of the conventional cell.", "The remaining notes are on the crystal's structure and ground state.", "The gap of a halide in r²SCAN+rVV10 is typically 25 to 35% too narrow, by our tests."], "values": {"electron_mass_mₑ": 1.2, "electron_masses_by_direction_mₑ": {"in the ab plane": 0.8, "along c": "over 50"}, "electron_density_of_states_mass_mₑ": 4.7, "effective_density_of_conduction_states_at_300_K_per_cm3": 2.5e+20, "conduction_bottom_at": "near k = (0.33, 0.33, 0.55)", "distance_to_the_next_conduction_band_eV": 1.4, "hole_mass_mₑ": 1.3, "hole_masses_by_direction_mₑ": {"in the ab plane": 1.4, "along c": 1.1}, "hole_density_of_states_mass_mₑ": 1.2, "effective_density_of_valence_states_at_300_K_per_cm3": 3.5e+19, "valence_top_at": "Γ", "distance_to_the_next_valence_band_eV": 2.14}, "structure": {"cell": {"a": 4.804, "c": 20.384}, "sites": [["Li", "6c", 0, 0, 0.167], ["Ge", "6c", 0, 0, 0.3934], ["F", "18f", 0.0014, 0.3213, 0.5557]], "relaxed_in": "r²SCAN+rVV10", "starting_structure": "a calculated one from the Alexandria database"}, "ground_state": {"method": "r²SCAN+rVV10", "program": "dft", "energy_above_hull_meV_per_atom": 66, "magnetic_order": "none"}, "notes_on_the_results": {"notes": ["Electrons, whose edge lies at a point near k = (0.33, 0.33, 0.55): 0.80 mₑ in the ab plane and 95 along c, with a harmonic mean of 1.20. Their density-of-states mass, with all bands and valleys, is 4.66 mₑ. At the edge's own wavevector, the next band lies 1.76 eV higher. Among the states within 0.1 eV of the edge, that vertical distance falls to about 1.40 eV."]}, "run_times": {"this_property": ["r²SCAN+rVV10 single point with band energies, 2 runs (10 atoms, 81 k-points): 5 s (bands at 1 k-point) and 8 s (bands at 68 k-points) on 4 vCPUs (Intel Xeon).", "r²SCAN+rVV10 single point with band energies, 4 runs (10 atoms, 81 k-points): from 6 s (bands at 320 k-points) to 12 s (bands at 286 k-points) on 16 vCPUs, summing to 37 s.", "BoltzTraP2, band interpolation and Boltzmann transport (10 atoms, 2 bands, 571 irreducible k-points): 5 s on 4 vCPUs (Intel Xeon).", "Together these used 11 vCPU-minutes."]}}